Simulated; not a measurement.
{"formula": "Mg2ZrZn", "space_group": "Pmmm", "property": "relaxed structure and formation energy", "method": {"name": "r²SCAN", "program": "dft", "known_error": "On alloys and other crystals with few anions or none in our tests, it missed measured formation enthalpies by 0.05 eV per atom and volumes by 1.5% on average. Its competing phases and elements may have used any of our builds. Put on one zero, their energies agreed within 0.13 meV per atom in nine of ten, but about one magnetic run in fifty ended in another state."}, "notes": ["A learned potential took the relaxation's first steps, and DFT finished it. No distortion of lower symmetry was looked for, except any that an order of spins or orbitals brings, so the crystal may be unstable against one.", "The hull is built from a list of measured and predicted phases of these elements, in the same method. Most of those were relaxed by a learned potential and then loosely by DFT, which in a few left the potential's cell as it was.", "In our tests the cohesive energies of 22 transition metals missed by 0.4 eV per atom on average, and a compound carries its elements' errors in proportion.", "The states at the Fermi level are averaged over about 0.1 eV.", "A label such as Mg1 counts that element's sites, in the structure's order.", "The formation energy is relative to hcp Mg, ω-Zr (lower in r²SCAN than its usual form) and hcp Zn.", "Our list of phases has no other structure of this formula, so none was compared."], "caution": "Some of these results are doubtful; see the notes after them.", "values": {"formation_energy_eV_per_atom": -0.081, "energy_above_hull_meV_per_atom": 80, "cohesive_energy_eV_per_atom": 2.73, "band_gap_eV": 0.0, "states_at_fermi_level_per_eV_per_atom": 0.46, "unenhanced_sommerfeld_coefficient_mJ_per_K2_per_mol_of_atoms": 1.08, "density_g_per_cm3": 4.34, "volume_Å3_per_atom": 19.65, "magnetic_order": "antiferromagnetic", "kind_of_order_is_decided_in_this_method": true, "net_moment_μB_per_formula_unit": 0.0, "dimensions_of_bonding": 3, "is_polar": false, "nearest_neighbours_Å": {"Mg–Mg": 2.95, "Zr–Zn": 2.95}, "neighbours": {"Mg1": "4 Mg at 2.95 Å, 4 Zr at 3.01 Å and 4 Zn at 3.16 Å [cuboctahedron]", "Mg2": "4 Mg at 2.95 Å, 4 Zn at 3.01 Å and 4 Zr at 3.16 Å [cuboctahedron]", "Zr": "4 Zn at 2.95 Å and 8 Mg (4 at 3.01 and 4 at 3.16 Å) [cuboctahedron]", "Zn": "4 Zr at 2.95 Å and 8 Mg (4 at 3.01 and 4 at 3.16 Å) [cuboctahedron]"}, "shortest_distances_of_other_pairs_Å": {"Zr–Zr": 3.93, "Zn–Zn": 3.93}, "lowest_mixture_of_other_formulas": [{"formula": "ZrZn", "space_group": "Pm-3m", "share_of_atoms": 0.5, "formation_energy_eV_per_atom": -0.322, "structure_is_from": "the Materials Project"}, {"formula": "Mg", "share_of_atoms": 0.5}], "energy_above_that_mixture_meV_per_atom": 80}, "structure": {"cell": {"a": 3.933, "b": 4.395, "c": 4.547}, "sites": [["Mg", "1a", 0, 0, 0], ["Mg", "1f", 0.5, 0.5, 0], ["Zr", "1d", 0.5, 0, 0.5], ["Zn", "1g", 0, 0.5, 0.5]], "relaxed_in": "r²SCAN", "before_relaxation": {"source": "a calculated one from the Alexandria database", "space_group": "Pmmm", "cell": {"a": 4.062, "b": 4.324, "c": 4.533}, "sites": [["Mg", "1a", 0, 0, 0], ["Mg", "1f", 0.5, 0.5, 0], ["Zr", "1d", 0.5, 0, 0.5], ["Zn", "1g", 0, 0.5, 0.5]]}}, "notes_on_the_results": {"notes": ["Only some starts reach its moments, and DFT often gives such a metal moments that the real one lacks, so this one's may not be real."]}, "run_times": {"relaxation_and_ground_state": ["The learned potential PET-MAD, first guess at the structure, which DFT may not use (4 atoms): 9 s on 4 vCPUs (AMD EPYC).", "r²SCAN single point, 16 runs: from 6 s (4 atoms, 120 k-points, spin-polarised) to 20 s (8 atoms, 210 k-points, spin-polarised, light settings) on 4 vCPUs (Intel Xeon), summing to 3.1 min.", "r²SCAN single point (8 atoms, 1,568 k-points, spin-polarised): 22 s on 16 vCPUs (Intel Xeon).", "r²SCAN relaxation, 7 runs: from 5 s (4 atoms, 490 k-points, spin-polarised, 6 steps) to 74 s (8 atoms, 1,568 k-points, spin-polarised, 6 steps) on 16 vCPUs, summing to 2.9 min.", "r²SCAN single point with band energies (8 atoms, 1,568 k-points, bands at 239 k-points, spin-polarised): 30 s on 16 vCPUs (Intel Xeon).", "Together these used 74 vCPU-minutes."]}}